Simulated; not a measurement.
{"formula": "BaMg8Zn4", "space_group": "I4/mmm", "property": "orbital make-up of the electronic states", "method": {"name": "r²SCAN, with Löwdin's projections of the states", "program": "our DFT code", "known_error": "In our tests on 61 crystals, our DFT code and VASP agreed within 0.05 eV on a centre and 1 point on a share nine times in ten, but another choice of orbitals often changes a share by 10 to 60% of itself, and typically moves a centre by 0.1 eV, or by 0.3 for an early metal's d and 0.7 for a metal's p."}, "notes": ["Our DFT code projects the states on free atoms' orbitals, made orthogonal by Löwdin's method, and our own script averages over energy, so counts and shares are approximate.", "A shell's centre is the mean energy of the middle 80% of its filled states, over all its element's atoms, and its marks are the means around their 10% and 90% points. Its count includes its share of the bonds, so a formally empty shell has one too.", "In our tests against measurement (in arXiv:1505.05245 and arXiv:2007.11150), r²SCAN put the d states of Zn and Cd 1.6 to 3.2 eV too high.", "Energies are from the Fermi level, and states are counted down to −17 eV. A shell may have gaps between its marks, so its centre is a mean and needn't be a level. Weight in a distant band can pull a mark far out, and the centre too.", "Densities of states are of both spins, and are converged to about 5%, except beside narrow peaks and in dips. Those at the Fermi level are averaged over about 0.1 eV, so beside a steep edge they take in its tail.", "The empty d shell of Ba is projected on for the shares, and not for the counts.", "The d shell of Ba is wide enough to take in part of the neighbours' states, so its weight at the Fermi level can be too high.", "These states are calculated without spin–orbit coupling, which would split Ba 5p."], "caution": "Some of these results are doubtful; see the notes after them.", "values": {"filled_shells": {"Ba 5p": {"electrons_per_atom": 6.0, "centre_eV": -13.52, "lower_mark_eV": -13.6, "upper_mark_eV": -13.5}, "Zn 3d": {"electrons_per_atom": 10.0, "centre_eV": -7.43, "lower_mark_eV": -7.7, "upper_mark_eV": -7.2}}, "states_at_the_fermi_level_per_eV_per_atom": 0.37, "mean_states_per_eV_per_atom_in_ranges_from_the_fermi_level": {"−1.5 to 0 eV": 0.41, "−0.3 to 0 eV": 0.39, "0 to 0.3 eV": 0.39, "0 to 1.5 eV": 0.34}, "shares_at_the_fermi_level_percent": {"Ba 5d": 24, "the rest": 76}, "states_at_the_fermi_level_per_eV_per_atom_of_its_element": {"Ba 5d": 1.17, "Zn 3d": 0.005}}, "structure": {"cell": {"a": 10.011, "c": 5.53}, "sites": [["Ba", "2a", 0, 0, 0], ["Mg", "8i", 0.3521, 0, 0], ["Mg", "8j", 0.2786, 0.5, 0], ["Zn", "8f", 0.25, 0.25, 0.25]], "relaxed_in": "r²SCAN", "starting_structure": "a calculated one from the Alexandria database"}, "ground_state": {"method": "r²SCAN", "program": "our DFT code", "energy_above_hull_meV_per_atom": 27, "magnetic_order": "none"}, "notes_on_the_results": {"notes": ["Within 1.5 eV of the Fermi level the density of states, per eV and atom and averaged over about 0.1 eV, is highest (0.48) at −0.70 eV. Within 1.5 eV of the Fermi level it is lowest (0.29) at +0.45 eV.", "The rest of the states lies in shells that aren't named, such as most elements' outer s, or in no orbital, as between the atoms. At the Fermi level it is so large that the named shells are a poor description. Most metals' empty p shells aren't projected on, so their neighbours' counts and shares take in part of that weight."]}, "run_times": {"this_property": ["Our DFT code, r²SCAN single point with density of states, 2 runs (13 atoms, 8×8×8 k-mesh, 14×14×14 k-mesh for the density of states): 35 to 36 s each on 16 vCPUs (AMD EPYC).", "Of these, the runs added for the analysis of the shells (methods run: r²SCAN) used 9.3 vCPU-minutes.", "Of these, the runs added for the analysis of the Fermi level (methods run: r²SCAN) used 9.6 vCPU-minutes.", "A calculation may also rest on runs that weren't added for it."]}}